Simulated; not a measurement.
{"formula": "LaNiC", "space_group": "P-1", "property": "relaxed structure and formation energy", "method": {"name": "r²SCAN", "program": "dft", "known_error": "On alloys and other crystals with few anions or none in our tests, it missed measured formation enthalpies by 0.05 eV per atom and volumes by 1.5% on average. Its competing phases and elements may have used any of our builds. Put on one zero, their energies agreed within 0.13 meV per atom in nine of ten, but about one magnetic run in fifty ended in another state."}, "notes": ["A learned potential took the relaxation's first steps, and DFT finished it. No distortion of lower symmetry was looked for, except any that an order of spins or orbitals brings, so the crystal may be unstable against one.", "The hull is built from a list of measured and predicted phases of these elements, in the same method. Most of those were relaxed by a learned potential and then loosely by DFT, which in a few left the potential's cell as it was.", "In our tests the cohesive energies of 22 transition metals missed by 0.4 eV per atom on average, and a compound carries its elements' errors in proportion.", "The states at the Fermi level are averaged over about 0.1 eV.", "Our list of phases has no other structure of this formula, so none was compared."], "structure": {"cell": {"a": 4.02, "b": 4.371, "c": 6.335, "alpha": 95.36, "beta": 101.69, "gamma": 101.3}, "sites": [["La", "2i", 0.0515, 0.2713, 0.2555], ["Ni", "2i", 0.4759, 0.2856, 0.8523], ["C", "2i", 0.4944, 0.087, 0.5887]], "relaxed_in": "r²SCAN", "before_relaxation": {"source": "a calculated one from the Alexandria database", "space_group": "P-1", "cell": {"a": 4.015, "b": 4.314, "c": 6.38, "alpha": 95.18, "beta": 100.98, "gamma": 100.29}, "sites": [["La", "2i", 0.0597, 0.2791, 0.2575], ["Ni", "2i", 0.4745, 0.2661, 0.8608], ["C", "2i", 0.49, 0.0851, 0.5891]]}}, "values": {"formation_energy_eV_per_atom": -0.265, "energy_above_hull_meV_per_atom": 52, "cohesive_energy_eV_per_atom": 5.66, "band_gap_eV": 0.0, "states_at_fermi_level_per_eV_per_atom": 0.56, "unenhanced_sommerfeld_coefficient_mJ_per_K2_per_mol_of_atoms": 1.31, "density_g_per_cm3": 6.58, "volume_Å3_per_atom": 17.64, "magnetic_order": "none", "dimensions_of_bonding": 3, "is_polar": false, "nearest_neighbours_Å": {"C–C": 1.31, "Ni–C": 1.83, "La–Ni": 2.68}, "neighbours": {"La": "6 Ni at 2.68 to 3.47 Å, 4 C at 2.73 to 2.99 Å and 2 La at 3.67 and 3.73 Å [1 more C at 3.41 Å]", "Ni": "1 C at 1.83 Å, 1 Ni at 2.47 Å and 5 La at 2.68 to 3.35 Å [1 more Ni at 3.27 Å]", "C": "1 C at 1.31 Å, 1 Ni at 1.83 Å (C–C–Ni 173°) and 4 La at 2.73 to 2.99 Å"}, "lowest_mixture_of_other_formulas": [{"formula": "LaNiC2", "space_group": "Amm2", "share_of_atoms": 0.667, "formation_energy_eV_per_atom": -0.342, "structure_is_from": "the Materials Project"}, {"formula": "LaNi", "space_group": "Cmcm", "share_of_atoms": 0.333, "formation_energy_eV_per_atom": -0.264, "structure_is_from": "the Materials Project"}], "energy_above_that_mixture_meV_per_atom": 52}, "notes_on_the_results": {"notes": ["Through its 4 C, La shares edges with 3 La, and corners with 6 La (La–C–La 92 to 132°). That count leaves out Ni.", "The formation energy is relative to double hcp La, ferromagnetic fcc Ni and graphite.", "No lower state came from starting with parallel or opposed spins."]}, "run_times": {"relaxation_and_ground_state": ["The learned potential PET-OMat, first guess at the structure, which DFT may not use (6 atoms): 8 s on 4 vCPUs (Intel Xeon).", "r²SCAN single point, 5 runs (6 atoms): from 10 s (90 k-points, spin-polarised) to 18 s (384 k-points, light settings) on 4 vCPUs, summing to 78 s.", "r²SCAN single point, 9 runs: from 7 s (6 atoms, 352 k-points, spin-polarised, light settings) to 32 s (12 atoms, 180 k-points, spin-polarised, light settings) on 16 vCPUs, summing to 2.3 min.", "r²SCAN relaxation (6 atoms, 400 k-points, 7 steps): 36 s on 16 vCPUs (Intel Xeon).", "r²SCAN single point with band energies (6 atoms, 462 k-points, bands at 1,074 k-points): 25 s on 16 vCPUs (Intel Xeon).", "Together these used 59 vCPU-minutes."]}}